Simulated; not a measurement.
{"formula": "LaAc2ThP4", "space_group": "P2/m", "property": "relaxed structure and formation energy", "method": {"name": "r²SCAN+rVV10", "program": "our DFT code", "known_error": "On compounds with a large volume per atom in our tests, it missed measured formation enthalpies by 0.06 eV per atom and volumes by 1.7% on average."}, "notes": ["A learned potential took the relaxation's first steps, and DFT finished it. No distortion of lower symmetry was looked for, except any that an order of spins or orbitals brings, so the crystal may be unstable against one.", "The values with spin–orbit coupling rest on a further run, with no atom moved. All the others leave it out. In our tests on ThN and ThTe, the coupling raised the formation energy by 0.01 eV per atom in our DFT code, but by 0.06 and 0.03 in VASP.", "The hull is built from a list of measured and predicted phases of these elements, in the same method. Most of those were relaxed by a learned potential and then loosely by DFT, which in a few left the potential's cell as it was.", "In our tests the cohesive energies of Th to Cm missed by up to 1 eV per atom.", "The states at the Fermi level are averaged over about 0.1 eV.", "A label such as Ac1 counts that element's sites, in the structure's order.", "The formation energy is relative to double hcp La, fcc Ac, fcc Th and black P (measured enthalpies usually start from red P or else from white P, which lies higher).", "Our list of phases has no other structure of this formula, so none was compared."], "values": {"formation_energy_eV_per_atom": -1.771, "energy_above_hull_meV_per_atom": 6, "cohesive_energy_eV_per_atom": 5.83, "band_gap_eV": 0.0, "states_at_fermi_level_per_eV_per_atom": 0.24, "unenhanced_sommerfeld_coefficient_mJ_per_K2_per_mol_of_atoms": 0.56, "density_g_per_cm3": 6.93, "volume_Å3_per_atom": 28.44, "magnetic_order": "none", "formation_energy_with_spin_orbit_eV_per_atom": -1.77, "band_gap_with_spin_orbit_eV": 0.0, "states_at_fermi_level_with_spin_orbit_per_eV_per_atom": 0.24, "dimensions_of_bonding": 3, "is_polar": false, "nearest_neighbours_Å": {"Th–P": 2.95, "La–P": 3.01, "Ac–P": 3.09}, "neighbours": {"La": "6 P (4 at 3.01 and 2 at 3.02 Å) [LaP₆ octahedron, angles 87 to 93°]", "Ac1": "6 P (4 at 3.14 and 2 at 3.15 Å) [AcP₆ octahedron, angles 87 to 93°]", "Ac2": "6 P at 3.09 Å [AcP₆ octahedron, angles 86 to 94°]", "Th": "6 P (2 at 2.95 and 4 at 2.96 Å) [ThP₆ octahedron, angles 87 to 93°]", "P1": "2 Th at 2.96 Å, 1 La at 3.02 Å and 3 Ac (1 at 3.09 and 2 at 3.14 Å)", "P2": "1 Th at 2.95 Å, 2 La at 3.01 Å and 3 Ac (2 at 3.09 and 1 at 3.15 Å)"}, "lowest_mixture_of_other_formulas": [{"formula": "Ac5ThP6", "space_group": "C2/m", "share_of_atoms": 0.6, "formation_energy_eV_per_atom": -1.749, "structure_is_from": "Alexandria"}, {"formula": "La2ThP3", "space_group": "Fddd", "share_of_atoms": 0.3, "formation_energy_eV_per_atom": -1.824, "structure_is_from": "Alexandria"}, {"formula": "LaThP2", "space_group": "R-3m", "share_of_atoms": 0.1, "formation_energy_eV_per_atom": -1.807, "structure_is_from": "Alexandria"}], "energy_above_that_mixture_meV_per_atom": 6}, "structure": {"cell": {"a": 7.467, "b": 4.309, "c": 7.495, "beta": 109.36}, "sites": [["La", "1a", 0, 0, 0], ["Ac", "1f", 0, 0.5, 0.5], ["Ac", "1g", 0.5, 0, 0.5], ["Th", "1e", 0.5, 0.5, 0], ["P", "2m", 0.2614, 0, 0.7677], ["P", "2n", 0.2517, 0.5, 0.2355]], "relaxed_in": "r²SCAN+rVV10", "before_relaxation": {"source": "a calculated one from the Alexandria database", "space_group": "P2/m", "cell": {"a": 7.469, "b": 4.311, "c": 7.496, "beta": 109.33}, "sites": [["La", "1a", 0, 0, 0], ["Ac", "1f", 0, 0.5, 0.5], ["Ac", "1g", 0.5, 0, 0.5], ["Th", "1e", 0.5, 0.5, 0], ["P", "2m", 0.2614, 0, 0.7679], ["P", "2n", 0.2515, 0.5, 0.2351]]}}, "notes_on_the_results": {"notes": ["Through its 6 P, La shares edges with 2 La, 6 Ac and 4 Th, and corners with 6 Ac. Through its 6 P, Ac1 shares edges with 4 La, 6 Ac and 2 Th, and corners with 6 Th. Through its 6 P, Ac2 shares edges with 2 La, 6 Ac and 4 Th, and corners with 6 La. Through its 6 P, Th shares edges with 4 La, 6 Ac and 2 Th, and corners with 6 Ac.", "Actinium and thorium have no stable isotopes, so this crystal is radioactive.", "No lower state came from starting with parallel spins."]}, "run_times": {"relaxation_and_ground_state": ["The learned potential PET-MAD, first guess at the structure, which DFT may not use (8 atoms): 8 s on 4 vCPUs (Intel Xeon).", "Our DFT code, r²SCAN+rVV10 single point, 2 runs (8 atoms): 8 s (128 k-points, light settings) and 21 s (48 k-points, spin-polarised) on 4 vCPUs (AMD EPYC).", "Our DFT code, r²SCAN+rVV10 single point, 3 runs (8 atoms): from 15 s (384 k-points) to 20 s (128 k-points, spin-polarised, light settings) on 16 vCPUs (Intel Xeon), summing to 51 s.", "Our DFT code, r²SCAN+rVV10 relaxation (8 atoms, 168 k-points, 5 steps): 42 s on 16 vCPUs (Intel Xeon).", "Our DFT code, r²SCAN+rVV10 single point with band energies (8 atoms, 224 k-points, bands at 311 k-points): 31 s on 16 vCPUs (Intel Xeon).", "Our DFT code, r²SCAN+rVV10 single point with density of states (8 atoms, 80 k-points, 640-point k-mesh for the density of states): 15 s on 16 vCPUs (Intel Xeon).", "Our DFT code, r²SCAN+rVV10+SOC single point with density of states (8 atoms, 80 k-points, 640-point k-mesh for the density of states): 3.1 min on 16 vCPUs (Intel Xeon).", "Together these used 90 vCPU-minutes."]}}